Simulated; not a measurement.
{"formula": "SrPdAs", "space_group": "P6_3/mmc", "property": "Bader charges", "method": {"name": "r²SCAN, with Bader's analysis of the density", "program": "our DFT code", "known_error": "In our tests on over 100 crystals, our DFT code's and VASP's mean charges of an element differed by 0.01 e in the median, and by about 0.3 e at most, in perchlorates, where our DFT code's match a calculation with all the electrons."}, "notes": ["A Bader charge is not an oxidation state: in a salt it's usually smaller, and in an alloy it also counts how the atoms share the space.", "Our own script averages the atoms' charges, and gives any maximum of the density on a bond between two like atoms of a non-metal or metalloid to those atoms.", "Electrons between the atoms, as in an electride, count as an atom's unless the density has a maximum there."], "values": {"mean_charges_e": {"Sr": 1.44, "Pd": -0.6, "As": -0.84}, "mean_basin_volumes_Å3": {"Sr": 19.1, "Pd": 24.6, "As": 27.5}}, "structure": {"cell": {"a": 4.288, "c": 8.937}, "sites": [["Sr", "2a", 0, 0, 0], ["Pd", "2c", "1/3", "2/3", 0.25], ["As", "2d", "1/3", "2/3", 0.75]], "relaxed_in": "r²SCAN", "starting_structure": "a calculated one from the Materials Project"}, "ground_state": {"method": "r²SCAN", "program": "our DFT code", "energy_above_hull_meV_per_atom": 0, "magnetic_order": "none"}, "run_times": {"this_property": ["Our DFT code, r²SCAN single point with Bader charges (6 atoms, 864 k-points): 14 s on 4 vCPUs (AMD EPYC)."]}}